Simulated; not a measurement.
{"formula": "BaIr2Si2", "space_group": "P2_1/c", "property": "dilute substitutional solute", "of": {"solute": "Ca"}, "method": {"name": "r²SCAN supercell, relaxed in a fixed cell and corrected for its strain", "program": "dft", "known_error": "In pure non-magnetic metals, plain r²SCAN missed 22 measured heats of solution by 0.13 eV on average and up to 0.5, 32 changes of volume by 0.6 Å³ and up to 3.8, with transition metals' the worst, and 18 bindings with a vacancy by 0.07 eV and up to 0.2, and all three heats at saturation were 0.3 to 0.7 eV too high; no compound was checked."}, "notes": ["One atom of Ca took the place of one of Ba or Si or Ir in a supercell of 60 atoms that repeats every 10.2 Å, and the atoms were relaxed in the fixed cell. Each of five unlike sites was calculated.", "An element's sites are numbered in the order in which the structure lists them.", "The values leave out spin–orbit coupling."], "values": {"replaces": "Ba", "heat_of_solution_from_its_element_eV": -1.57, "chemical_potential_of_the_replaced_atom_for_that_heat_from_its_element_eV": -1.87, "heat_of_solution_at_saturation_eV": 0.62, "change_of_volume_Å3_per_solute_atom": -6.2}, "structure": {"cell": {"a": 7.922, "b": 6.726, "c": 7.725, "beta": 91.83}, "sites": [["Ba", "4e", 0.2345, 0.1175, 0.497], ["Ir", "4e", 0.1377, 0.6671, 0.6705], ["Ir", "4e", 0.3788, 0.6046, 0.3858], ["Si", "4e", 0.0736, 0.5801, 0.3718], ["Si", "4e", 0.4366, 0.6489, 0.6864]], "relaxed_in": "r²SCAN", "starting_structure": "a calculated one from the Materials Project"}, "ground_state": {"method": "r²SCAN", "program": "dft", "energy_above_hull_meV_per_atom": 0, "magnetic_order": "none"}, "notes_on_the_results": {"notes": ["Its heat of solution on Ba is −1.57 eV, counted from fcc Ca (space group Fm-3m), so dissolving it gives off heat. That is for the growth of the host that favours the solute most, with a chemical potential, counted from the element at 0 K, of −1.87 eV for Ba, in equilibrium with solid IrSi from the Materials Project. The heat would be 1.19 eV on Si2, 1.29 eV on Si1, 1.52 eV on Ir1 and 2.05 eV on Ir2, in the growth that favours each. So those differences needn't be site preferences. The Ca prefers the site of Ba to that of Ir1 by 3.94 eV where the host is grown poorest in Ba, the site of Ba to that of Si2 by 1.15 eV where it is poorest in Si, and the site of Ba to that of Ir1 by 2.08 eV where it is poorest in Ir. At saturation the heat on Ba is 0.62 eV, with chemical potentials, counted from the elements at 0 K, of −0.57 eV for Ca and −0.25 eV for Ba, in equilibrium with solid CaIr₂Si₂ (structure by analogy). That heat depends on how stable solid CaIr₂Si₂ really is, for which only a predicted structure was used. The higher the heat at saturation, the less dissolves.", "With the Ca on Ba, relaxing moves the nearest atoms: 7 Ir by 0.04 Å inwards on average; 8 Si by 0.03 Å inwards on average. The Ca ends 0.07 Å off the site, and as nearest neighbours has 7 Ir at 3.17 to 3.71 Å and 8 Si at 3.29 to 3.77 Å. By the cell's stress and the host's bulk modulus, each atom of Ca would shrink the crystal by 6.2 Å³, or 30% of a mean atom's volume. This state has no moments, and no run started with one on the solute.", "On Si2 the Ca would change the volume by +14.7 Å³, and has 4 Ir at 2.63 to 2.78 Å. On Si1 it would change the volume by +21.8 Å³, and has 4 Ir at 2.66 to 2.77 Å and 1 Si at 2.79 Å. On Ir1 it would change the volume by +15.9 Å³, ends 0.72 Å off the site, and has 4 Si at 2.72 to 2.83 Å, 2 Ir at 3.00 to 3.15 Å and 2 Ba at 3.15 to 3.18 Å. On Ir2 it would change the volume by +21.2 Å³, and has 4 Si at 2.66 to 2.75 Å and 3 Ir at 2.96 to 3.03 Å.", "No site between the atoms was calculated. Each cell was relaxed again after the Ca had been pushed 0.3 Å off its place, so that no symmetry could hold it. That gained no more than 0.02 eV. A lower form may still have been missed. Zero-point motion and the entropy of vibrations are left out."]}, "run_times": {"this_property": ["Choice of a supercell: 2 s on 16 vCPUs (Intel Xeon).", "r²SCAN single point, 13 runs: from 54 s (20 atoms, 432 k-points) to 5.0 min (60 atoms, 144 k-points) on 16 vCPUs (AMD EPYC), summing to 32 min.", "r²SCAN relaxation in a fixed cell, 15 runs (60 atoms, 18 k-points): from 43 s (4 steps) to 1.8 min (8 steps) on 16 vCPUs (AMD EPYC), summing to 20 min.", "Together these used 14 vCPU-hours.", "Its runs, timed or not, include those on the perfect crystal, but not any shared ones behind its elements' energies and its competing phases."]}}